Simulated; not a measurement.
{"series": "A free film of polar orthorhombic (Pca2₁) ZrO2 with (100) faces, 6 layers of cations thick, at its crystal's own lattice, with n × (O replaced by NH) on each face of the cell", "what_changes": "the number n", "about": "These values are gathered from the members' own records, and the series may have further members that aren't given here. A pair of members is compared in the methods that have both. The methods disagree on it if two put it in opposite orders, each by more than any stated margin, and it's otherwise too close to tell if one is within that margin. Signs are counted likewise. A percentage is null where the mean size is within the margin. Agreement between methods doesn't show that they're right.", "quantities": [{"quantity": "the mean surface energy of its two faces, against free NH3 and H2O at 0 K, in J/m²", "methods_and_checks": ["Single points, in VASP unless another code is named, on r²SCAN+rVV10 structures that the learned potential PET-MAD searched, at 0 K with static nuclei. One-shot HSE06 is HSE06's energy and levels on r²SCAN+rVV10's orbitals, without self-consistency. It hasn't been checked against measurements. A search with twice the effort, from another seed, found a lower form, by over 0.02 J/m², in 3 of 34 films with an ending or moved ions that keep their phase. The largest gain was 0.09 J/m², or 8% of their mean surface energy. The records give the forms so found, but a film with no such start may have missed as much."], "members": [{"member": "n = 1", "note": "The bare film that its change counts from is only metastable, 0.03 J/m² over one that has left the phase, in r²SCAN+rVV10.", "r²SCAN+rVV10": 2.446, "r²SCAN": 2.21, "PBEsol": 2.109, "LDA": 2.367, "one-shot HSE06": 2.035, "HSE06": 2.039}, {"member": "n = 2", "note": "The bare film that its change counts from is only metastable, 0.03 J/m² over one that has left the phase, in r²SCAN+rVV10.", "r²SCAN+rVV10": 3.144, "r²SCAN": 2.933, "PBEsol": 2.689, "LDA": 2.942, "one-shot HSE06": 2.668, "HSE06": 2.671}], "agreement": {"margin": 0.02, "all methods": {"on_each_member's_sign": {"agree": 2, "disagree": 0}, "on_each_pair's_order": {"agree": 1, "disagree": 0}}, "r²SCAN against r²SCAN+rVV10": {"on_each_member's_sign": {"agree": 2, "disagree": 0}, "on_each_pair's_order": {"agree": 1, "disagree": 0}, "mean_difference": -0.224, "mean_absolute_difference_as_percent_of_the_mean_size": 8.0, "mean_absolute_difference_in_changes_between_members_as_percent_of_their_mean_size": 3.6}, "PBEsol against r²SCAN+rVV10": {"on_each_member's_sign": {"agree": 2, "disagree": 0}, "on_each_pair's_order": {"agree": 1, "disagree": 0}, "mean_difference": -0.396, "mean_absolute_difference_as_percent_of_the_mean_size": 14.2, "mean_absolute_difference_in_changes_between_members_as_percent_of_their_mean_size": 16.9}, "LDA against r²SCAN+rVV10": {"on_each_member's_sign": {"agree": 2, "disagree": 0}, "on_each_pair's_order": {"agree": 1, "disagree": 0}, "mean_difference": -0.141, "mean_absolute_difference_as_percent_of_the_mean_size": 5.0, "mean_absolute_difference_in_changes_between_members_as_percent_of_their_mean_size": 17.6}, "one-shot HSE06 against r²SCAN+rVV10": {"on_each_member's_sign": {"agree": 2, "disagree": 0}, "on_each_pair's_order": {"agree": 1, "disagree": 0}, "mean_difference": -0.444, "mean_absolute_difference_as_percent_of_the_mean_size": 15.9, "mean_absolute_difference_in_changes_between_members_as_percent_of_their_mean_size": 9.3}, "HSE06 against r²SCAN+rVV10": {"on_each_member's_sign": {"agree": 2, "disagree": 0}, "on_each_pair's_order": {"agree": 1, "disagree": 0}, "mean_difference": -0.44, "mean_absolute_difference_as_percent_of_the_mean_size": 15.7, "mean_absolute_difference_in_changes_between_members_as_percent_of_their_mean_size": 9.5}}}, {"quantity": "the film's energy over the compound's usual crystal, against free NH3 and H2O at 0 K, in meV per cation", "methods_and_checks": ["Single points, in VASP unless another code is named, on r²SCAN+rVV10 structures that the learned potential PET-MAD searched, at 0 K with static nuclei. One-shot HSE06 is HSE06's energy and levels on r²SCAN+rVV10's orbitals, without self-consistency. It hasn't been checked against measurements. A search with twice the effort, from another seed, found a lower form, by over 0.02 J/m², in 3 of 34 films with an ending or moved ions that keep their phase. The largest gain was 0.09 J/m², or 8% of their mean surface energy. The records give the forms so found, but a film with no such start may have missed as much."], "members": [{"member": "n = 1", "note": "The bare film that its change counts from is only metastable, 0.03 J/m² over one that has left the phase, in r²SCAN+rVV10.", "r²SCAN+rVV10": 689.8, "r²SCAN": 641.8, "PBEsol": 617.0, "LDA": 673.8, "one-shot HSE06": 607.3, "HSE06": 608.5}, {"member": "n = 2", "note": "The bare film that its change counts from is only metastable, 0.03 J/m² over one that has left the phase, in r²SCAN+rVV10.", "r²SCAN+rVV10": 876.5, "r²SCAN": 835.3, "PBEsol": 772.3, "LDA": 827.8, "one-shot HSE06": 776.8, "HSE06": 777.8}], "agreement": {"margin": 3.0, "all methods": {"on_each_member's_sign": {"agree": 2, "disagree": 0}, "on_each_pair's_order": {"agree": 1, "disagree": 0}}, "r²SCAN against r²SCAN+rVV10": {"on_each_member's_sign": {"agree": 2, "disagree": 0}, "on_each_pair's_order": {"agree": 1, "disagree": 0}, "mean_difference": -44.6, "mean_absolute_difference_as_percent_of_the_mean_size": 5.7, "mean_absolute_difference_in_changes_between_members_as_percent_of_their_mean_size": 3.6}, "PBEsol against r²SCAN+rVV10": {"on_each_member's_sign": {"agree": 2, "disagree": 0}, "on_each_pair's_order": {"agree": 1, "disagree": 0}, "mean_difference": -88.5, "mean_absolute_difference_as_percent_of_the_mean_size": 11.3, "mean_absolute_difference_in_changes_between_members_as_percent_of_their_mean_size": 16.8}, "LDA against r²SCAN+rVV10": {"on_each_member's_sign": {"agree": 2, "disagree": 0}, "on_each_pair's_order": {"agree": 1, "disagree": 0}, "mean_difference": -32.4, "mean_absolute_difference_as_percent_of_the_mean_size": 4.1, "mean_absolute_difference_in_changes_between_members_as_percent_of_their_mean_size": 17.5}, "one-shot HSE06 against r²SCAN+rVV10": {"on_each_member's_sign": {"agree": 2, "disagree": 0}, "on_each_pair's_order": {"agree": 1, "disagree": 0}, "mean_difference": -91.1, "mean_absolute_difference_as_percent_of_the_mean_size": 11.6, "mean_absolute_difference_in_changes_between_members_as_percent_of_their_mean_size": 9.2}, "HSE06 against r²SCAN+rVV10": {"on_each_member's_sign": {"agree": 2, "disagree": 0}, "on_each_pair's_order": {"agree": 1, "disagree": 0}, "mean_difference": -90.0, "mean_absolute_difference_as_percent_of_the_mean_size": 11.5, "mean_absolute_difference_in_changes_between_members_as_percent_of_their_mean_size": 9.3}}}, {"quantity": "the film's gap, in eV", "methods_and_checks": ["Single points, in VASP unless another code is named, on r²SCAN+rVV10 structures that the learned potential PET-MAD searched, at 0 K with static nuclei. One-shot HSE06 is HSE06's energy and levels on r²SCAN+rVV10's orbitals, without self-consistency. The crystals' ionisation energies in HSE06, one-shot or self-consistent, against 9 from photoemission on oxides and GaN: 7% off on average (our mark is 10%), and 3 are too large in size; the changes between them are 71% off (mark 50%), and 24 of 27 go the right way. This missed our marks. A search with twice the effort, from another seed, found a lower form, by over 0.02 J/m², in 3 of 34 films with an ending or moved ions that keep their phase. The largest gain was 0.09 J/m², or 8% of their mean surface energy. The records give the forms so found, but a film with no such start may have missed as much. With hydrogen on the faces, the levels depend on which of several nearly tied arrangements is lowest. In 33 of our first 94 watered films with several forms, those within 0.1 eV of each other differed by over 0.5 eV in the vacuum's step, and by up to 1.9 eV, or 30% of an ionisation energy. One-shot gaps are wider than self-consistent ones by 10% in TiO2, 32% in CeO2, and within 5% of them in our other compounds that had both."], "members": [{"member": "n = 1", "note": "The bare film that its change counts from is only metastable, 0.03 J/m² over one that has left the phase, in r²SCAN+rVV10.", "r²SCAN+rVV10": 3.09, "one-shot HSE06": 4.07, "HSE06": 3.99}, {"member": "n = 2", "note": "The bare film that its change counts from is only metastable, 0.03 J/m² over one that has left the phase, in r²SCAN+rVV10.", "r²SCAN+rVV10": 3.31, "one-shot HSE06": 4.29, "HSE06": 4.21}], "agreement": {"margin": 0.05, "all methods": {"on_each_member's_sign": {"agree": 2, "disagree": 0}, "on_each_pair's_order": {"agree": 1, "disagree": 0}}, "one-shot HSE06 against r²SCAN+rVV10": {"on_each_member's_sign": {"agree": 2, "disagree": 0}, "on_each_pair's_order": {"agree": 1, "disagree": 0}, "mean_difference": 0.98, "mean_absolute_difference_as_percent_of_the_mean_size": 30.6, "mean_absolute_difference_in_changes_between_members_as_percent_of_their_mean_size": 0.0}, "HSE06 against r²SCAN+rVV10": {"on_each_member's_sign": {"agree": 2, "disagree": 0}, "on_each_pair's_order": {"agree": 1, "disagree": 0}, "mean_difference": 0.9, "mean_absolute_difference_as_percent_of_the_mean_size": 28.1, "mean_absolute_difference_in_changes_between_members_as_percent_of_their_mean_size": 0.0}}}, {"quantity": "the crystal's ionisation energy through the film's faces, as their mean, in eV", "methods_and_checks": ["Single points, in VASP unless another code is named, on r²SCAN+rVV10 structures that the learned potential PET-MAD searched, at 0 K with static nuclei. One-shot HSE06 is HSE06's energy and levels on r²SCAN+rVV10's orbitals, without self-consistency. The crystals' ionisation energies in HSE06, one-shot or self-consistent, against 9 from photoemission on oxides and GaN: 7% off on average (our mark is 10%), and 3 are too large in size; the changes between them are 71% off (mark 50%), and 24 of 27 go the right way. This missed our marks. A search with twice the effort, from another seed, found a lower form, by over 0.02 J/m², in 3 of 34 films with an ending or moved ions that keep their phase. The largest gain was 0.09 J/m², or 8% of their mean surface energy. The records give the forms so found, but a film with no such start may have missed as much. With hydrogen on the faces, the levels depend on which of several nearly tied arrangements is lowest. In 33 of our first 94 watered films with several forms, those within 0.1 eV of each other differed by over 0.5 eV in the vacuum's step, and by up to 1.9 eV, or 30% of an ionisation energy. One-shot gaps are wider than self-consistent ones by 10% in TiO2, 32% in CeO2, and within 5% of them in our other compounds that had both."], "members": [{"member": "n = 1", "note": "The bare film that its change counts from is only metastable, 0.03 J/m² over one that has left the phase, in r²SCAN+rVV10.", "r²SCAN+rVV10": 6.76, "one-shot HSE06": 7.51, "HSE06": 7.52}, {"member": "n = 2", "note": "The bare film that its change counts from is only metastable, 0.03 J/m² over one that has left the phase, in r²SCAN+rVV10.", "r²SCAN+rVV10": 5.93, "one-shot HSE06": 6.67, "HSE06": 6.58}], "agreement": {"margin": 0.05, "all methods": {"on_each_member's_sign": {"agree": 2, "disagree": 0}, "on_each_pair's_order": {"agree": 1, "disagree": 0}}, "one-shot HSE06 against r²SCAN+rVV10": {"on_each_member's_sign": {"agree": 2, "disagree": 0}, "on_each_pair's_order": {"agree": 1, "disagree": 0}, "mean_difference": 0.745, "mean_absolute_difference_as_percent_of_the_mean_size": 11.7, "mean_absolute_difference_in_changes_between_members_as_percent_of_their_mean_size": 1.2}, "HSE06 against r²SCAN+rVV10": {"on_each_member's_sign": {"agree": 2, "disagree": 0}, "on_each_pair's_order": {"agree": 1, "disagree": 0}, "mean_difference": 0.705, "mean_absolute_difference_as_percent_of_the_mean_size": 11.1, "mean_absolute_difference_in_changes_between_members_as_percent_of_their_mean_size": 13.3}}}, {"quantity": "the energy of the change from the bare film, against free NH3 and H2O at 0 K, in eV for each (O replaced by NH)", "methods_and_checks": ["Single points, in VASP unless another code is named, on r²SCAN+rVV10 structures that the learned potential PET-MAD searched, at 0 K with static nuclei. One-shot HSE06 is HSE06's energy and levels on r²SCAN+rVV10's orbitals, without self-consistency. It hasn't been checked against measurements. A search with twice the effort, from another seed, found a lower form, by over 0.02 J/m², in 3 of 34 films with an ending or moved ions that keep their phase. The largest gain was 0.09 J/m², or 8% of their mean surface energy. The records give the forms so found, but a film with no such start may have missed as much."], "members": [{"member": "n = 1", "note": "The bare film that its change counts from is only metastable, 0.03 J/m² over one that has left the phase, in r²SCAN+rVV10.", "r²SCAN+rVV10": 1.093, "r²SCAN": 1.133, "PBEsol": 1.048, "LDA": 1.012, "one-shot HSE06": 1.065, "HSE06": 1.069}, {"member": "n = 2", "note": "The bare film that its change counts from is only metastable, 0.03 J/m² over one that has left the phase, in r²SCAN+rVV10.", "r²SCAN+rVV10": 1.107, "r²SCAN": 1.147, "PBEsol": 0.99, "LDA": 0.968, "one-shot HSE06": 1.041, "HSE06": 1.042}], "agreement": {"margin": 0.03, "all methods": {"on_each_member's_sign": {"agree": 2, "disagree": 0}, "on_each_pair's_order": {"agree": 0, "disagree": 0, "too_close_to_tell": 1}}, "r²SCAN against r²SCAN+rVV10": {"on_each_member's_sign": {"agree": 2, "disagree": 0}, "on_each_pair's_order": {"agree": 0, "disagree": 0, "too_close_to_tell": 1}, "mean_difference": 0.04, "mean_absolute_difference_as_percent_of_the_mean_size": 3.6, "mean_absolute_difference_in_changes_between_members_as_percent_of_their_mean_size": null}, "PBEsol against r²SCAN+rVV10": {"on_each_member's_sign": {"agree": 2, "disagree": 0}, "on_each_pair's_order": {"agree": 0, "disagree": 0, "too_close_to_tell": 1}, "mean_difference": -0.081, "mean_absolute_difference_as_percent_of_the_mean_size": 7.4, "mean_absolute_difference_in_changes_between_members_as_percent_of_their_mean_size": null}, "LDA against r²SCAN+rVV10": {"on_each_member's_sign": {"agree": 2, "disagree": 0}, "on_each_pair's_order": {"agree": 0, "disagree": 0, "too_close_to_tell": 1}, "mean_difference": -0.11, "mean_absolute_difference_as_percent_of_the_mean_size": 10.0, "mean_absolute_difference_in_changes_between_members_as_percent_of_their_mean_size": null}, "one-shot HSE06 against r²SCAN+rVV10": {"on_each_member's_sign": {"agree": 2, "disagree": 0}, "on_each_pair's_order": {"agree": 0, "disagree": 0, "too_close_to_tell": 1}, "mean_difference": -0.047, "mean_absolute_difference_as_percent_of_the_mean_size": 4.3, "mean_absolute_difference_in_changes_between_members_as_percent_of_their_mean_size": null}, "HSE06 against r²SCAN+rVV10": {"on_each_member's_sign": {"agree": 2, "disagree": 0}, "on_each_pair's_order": {"agree": 0, "disagree": 0, "too_close_to_tell": 1}, "mean_difference": -0.0445, "mean_absolute_difference_as_percent_of_the_mean_size": 4.0, "mean_absolute_difference_in_changes_between_members_as_percent_of_their_mean_size": null}}}, {"quantity": "the mean surface stress, in N/m", "methods_and_checks": ["Single points, in VASP unless another code is named, on r²SCAN+rVV10 structures that the learned potential PET-MAD searched, at 0 K with static nuclei. One-shot HSE06 is HSE06's energy and levels on r²SCAN+rVV10's orbitals, without self-consistency. It hasn't been checked against measurements. A search with twice the effort, from another seed, found a lower form, by over 0.02 J/m², in 3 of 34 films with an ending or moved ions that keep their phase. The largest gain was 0.09 J/m², or 8% of their mean surface energy. The records give the forms so found, but a film with no such start may have missed as much."], "members": [{"member": "n = 1", "note": "The bare film that its change counts from is only metastable, 0.03 J/m² over one that has left the phase, in r²SCAN+rVV10.", "r²SCAN+rVV10": -0.08}, {"member": "n = 2", "note": "The bare film that its change counts from is only metastable, 0.03 J/m² over one that has left the phase, in r²SCAN+rVV10.", "r²SCAN+rVV10": -2.29}]}, {"quantity": "the polar shift in the film's middle, as a percentage of the crystal's", "methods_and_checks": ["Single points, in VASP unless another code is named, on r²SCAN+rVV10 structures that the learned potential PET-MAD searched, at 0 K with static nuclei. One-shot HSE06 is HSE06's energy and levels on r²SCAN+rVV10's orbitals, without self-consistency. It hasn't been checked against measurements. A search with twice the effort, from another seed, found a lower form, by over 0.02 J/m², in 3 of 34 films with an ending or moved ions that keep their phase. The largest gain was 0.09 J/m², or 8% of their mean surface energy. The records give the forms so found, but a film with no such start may have missed as much. With hydrogen on the faces, the levels depend on which of several nearly tied arrangements is lowest. In 33 of our first 94 watered films with several forms, those within 0.1 eV of each other differed by over 0.5 eV in the vacuum's step, and by up to 1.9 eV, or 30% of an ionisation energy."], "members": [{"member": "n = 1", "note": "The bare film that its change counts from is only metastable, 0.03 J/m² over one that has left the phase, in r²SCAN+rVV10.", "r²SCAN+rVV10": 76.0}, {"member": "n = 2", "note": "The bare film that its change counts from is only metastable, 0.03 J/m² over one that has left the phase, in r²SCAN+rVV10.", "r²SCAN+rVV10": 94.0}]}]}